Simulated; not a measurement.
{"material": "amorphous SiO₂/largely crystalline HfO₂ with an oxide layer of 75% P and 25% Ti", "family": "dipole layers between amorphous silica and largely crystalline hafnia", "design": {"dopant": "P", "codopant": "Ti", "share": 25}, "added_cations_1e14_per_cm2": {"P": 5.44, "Ti": 1.81}, "method": "Learned potentials made this structure. NEP89 quenched the two films, and PET-MAD relaxed them, and then, with every mass set to 25 u, melted the middle of the stack at 5000 K, held it at 3200 K for 4.5 ps, cooled it to 1400 K in 9 ps and then to 100 K, and relaxed it. r²SCAN at 500 eV (PAW, Γ point, dipole correction) then relaxed it for up to 12 steps, towards 0.12 eV/Å. Atoms tagged 0 stayed where the potentials put them, and those tagged 2 moved as one body. The undoped stacks' and crystalline oxides' values were calculated beforehand in the DFT code, with the same PAW files. A threshold shift is the vacuum step of a blank, which is the same stack with a layer of HfO₂, less this stack's. Each film's order is measured by the strongest Bragg peak of its outermost 12 cations, which is 1 in a perfect crystal. With only that many atoms, even a glass has a sizeable peak by chance. They are mostly atoms that are held during the melt, so either film can be less ordered nearer the layer. A cell counts only if a chain of bonds to oxygen joins the silica to the hafnia. By our own rule, a bond is within 1.25 times the sum of two covalent radii, or 3.1 Å for Ag, Cd, Hg, Tl, Pb, Bi and Po. This test wasn't applied to the blank's cells, or to those of the check against measurements. In trials with P alone, no chain of bonds joined the silica to the hafnia in 3 of 16 cells. The shift of such a cell is that of two separate faces with the oxide between them, and not of a bonded gate stack.", "check_against_measurements": "This method missed its check: for six elements, differences between mean shifts were 0.32 V off, where 0.25 was allowed and predicting no change gives 0.44. That supports a large change's direction, and not its size. The other quantities are unchecked. No measured shift was compared for P. Measured with Ti alone, in other stacks: about +0.25 V for 1 nm of its oxide (Maeng et al., Applied Physics Letters 96, 082905, 2010).", "limits": "There is no silicon channel, gate metal or fixed charge, and the layer was put at the interface by hand. The potentials have no explicit long-range electrostatics. PET-MAD's energies favour large dipoles more than r²SCAN's do, so it probably exaggerates differences between layers. The slab's free faces can set its gap. The melt's height is fixed by an assumed volume for each oxide, which the added thickness mostly repeats.", "zero_of_the_shifts": "The blank only adds HfO₂ to HfO₂, which should shift nothing, yet its vacuum step lies 0.26 ± 0.05 V from that of the stack with no layer, for an unknown cause. So the zero of these shifts is unsure by about that much, and those from the blank were mostly more negative than the measured ones.", "threshold_shift_of_all_cells_V": {"mean": -0.419, "standard_error": 0.09, "cells": 112, "mean_from_the_stack_with_no_layer": -0.178}, "r2SCAN": {"vacuum_step_hafnia_less_silica_eV": -3.568, "slab_gap_eV": 0.714, "highest_filled_state_shares": {"Si": 0.06, "O": 0.94, "Hf": 0.0, "P": 0.0, "Ti": 0.0}, "lowest_empty_state_shares": {"Si": 0.0, "O": 0.2, "Hf": 0.01, "P": 0.02, "Ti": 0.76}, "threshold_shift_V": 1.593, "largest_force_left_eV_per_angstrom": 0.097, "dopants": {"P": {"effective_coordination_number": 3.91, "oxygen_bond_angstrom": 1.532, "share_of_its_oxygens_on_Si": 0.18, "share_of_its_oxygens_on_Hf": 0.55}, "Ti": {"effective_coordination_number": 3.77, "oxygen_bond_angstrom": 1.824, "share_of_its_oxygens_on_Si": 0.12, "share_of_its_oxygens_on_Hf": 0.62}}, "strongest_Bragg_peak_of_the_outermost": {"Hf": 1.0, "Si": 0.51}, "fewest_bonds_to_cut_to_part_the_films": 4, "Si_O_Si_bridges": 45, "oxygens_on_one_Si": 6, "O_O_bonds": 0}, "structure_from_the_learned_potentials": {"cell_angstrom": [10.5, 10.5, 30.0], "elements": "Si Si O O O Si O Si Si O O Si O O Si O O O O O O Si O O Si Si Si Si O O O Si O O O O Si O Si O O O O O Si O O O Si O O Si O Si O O Si O O O Si O Si O O O O O Si O Si O O O O Hf O Hf O Hf O O Hf O Hf Hf O O Hf O O O Hf O Hf O Hf O O O Hf O Hf O Hf Hf O Hf O O O O O O O O O O O O Hf O O O O Hf Hf O O Hf O O O Hf Hf Hf O Hf O O Hf O O O O P O P O O O O O P O Ti O P Ti P O O O O O O O P O O O", "tags": "011011000100011110110110101111011001110111111100100100111010000011000100212111112222122221121212211111221112212111212121221212121222212221112211111111111111111111111111111", "positions_angstrom": [[5.265, 9.789, 6.219], [7.527, 5.773, 9.24], [1.043, 5.439, 13.275], [4.364, 3.748, 6.624], [0.484, 6.287, 10.812], [1.092, 3.944, 12.635], [2.082, 4.79, 7.275], [4.171, 7.804, 8.233], [0.012, 1.104, 6.946], [3.294, 9.651, 11.951], [4.382, 6.175, 7.952], [0.307, 8.926, 5.954], [2.952, 1.602, 7.429], [9.266, 1.668, 11.548], [8.633, 9.178, 10.944], [6.926, 2.486, 10.683], [4.808, 3.94, 13.218], [5.263, 8.869, 7.597], [8.582, 5.294, 10.383], [7.776, 10.436, 10.42], [6.665, 4.502, 8.745], [3.727, 8.208, 11.382], [1.807, 2.935, 9.171], [0.81, 10.486, 6.058], [10.305, 0.661, 12.203], [8.231, 9.89, 6.191], [1.116, 6.745, 12.241], [6.539, 7.189, 11.643], [2.542, 3.807, 12.003], [1.375, 1.001, 11.976], [0.596, 0.721, 8.444], [5.93, 4.956, 13.7], [3.494, 6.082, 16.644], [3.448, 6.298, 5.583], [4.139, 8.991, 5.293], [7.756, 8.209, 11.919], [2.876, 0.618, 11.478], [8.791, 2.037, 8.902], [2.056, 1.378, 8.762], [2.633, 7.163, 11.941], [9.241, 8.26, 9.77], [0.344, 7.715, 13.288], [6.532, 6.777, 10.075], [5.421, 3.354, 17.193], [10.15, 4.954, 10.29], [3.966, 1.702, 11.987], [1.498, 8.148, 5.164], [10.365, 4.466, 8.751], [8.225, 1.543, 10.262], [6.758, 9.815, 5.533], [2.825, 8.132, 7.374], [5.994, 3.32, 9.657], [8.307, 6.558, 8.044], [2.994, 7.885, 5.766], [3.885, 8.109, 9.785], [2.87, 0.561, 9.867], [4.066, 3.318, 11.918], [8.932, 0.849, 6.583], [9.947, 9.669, 11.761], [9.318, 9.075, 5.265], [3.603, 5.219, 6.844], [0.397, 2.699, 6.836], [4.455, 2.186, 7.231], [5.073, 0.924, 6.394], [4.8, 3.918, 10.617], [0.022, 3.87, 11.446], [5.297, 2.321, 8.63], [10.45, 8.149, 7.373], [1.056, 3.74, 7.944], [5.147, 7.875, 12.049], [9.045, 8.014, 8.202], [8.076, 9.159, 7.624], [2.189, 5.681, 24.777], [9.591, 8.248, 15.829], [9.185, 5.681, 24.773], [0.461, 8.646, 20.316], [8.105, 7.543, 17.637], [3.723, 2.282, 17.613], [9.122, 5.302, 14.86], [7.554, 0.326, 18.904], [9.178, 2.871, 24.833], [2.184, 0.43, 24.783], [0.436, 1.722, 24.411], [0.44, 0.469, 22.827], [7.437, 2.968, 20.733], [9.192, 9.56, 23.313], [9.19, 0.432, 24.785], [0.435, 3.195, 23.025], [3.937, 6.971, 24.409], [7.128, 3.954, 14.22], [5.991, 9.844, 17.9], [5.687, 8.12, 24.836], [7.888, 7.597, 21.086], [5.682, 0.43, 24.769], [2.024, 7.069, 17.721], [7.445, 0.463, 22.827], [2.188, 4.308, 23.306], [6.169, 1.41, 20.184], [9.622, 6.805, 20.507], [3.946, 0.96, 16.189], [6.222, 7.895, 18.466], [2.126, 4.45, 21.247], [9.182, 4.306, 23.307], [7.423, 5.717, 22.827], [0.385, 5.207, 20.548], [4.129, 0.811, 20.599], [10.029, 3.636, 17.157], [5.68, 4.31, 23.31], [2.189, 2.873, 24.834], [1.78, 7.094, 19.916], [2.187, 8.123, 24.835], [0.501, 3.172, 19.483], [2.317, 1.54, 21.086], [7.671, 4.189, 16.554], [7.442, 8.441, 23.024], [2.296, 9.148, 21.205], [5.682, 5.678, 24.788], [6.082, 7.08, 20.36], [3.925, 0.461, 22.822], [3.58, 0.496, 18.687], [5.688, 9.552, 23.306], [5.68, 2.871, 24.834], [4.067, 8.145, 18.708], [3.938, 8.437, 23.016], [5.026, 9.485, 21.051], [3.932, 1.721, 24.403], [4.008, 9.718, 17.083], [3.934, 3.185, 23.008], [9.185, 4.159, 21.202], [7.436, 6.97, 24.411], [0.44, 8.441, 23.014], [0.442, 5.718, 22.822], [7.43, 3.191, 23.014], [0.427, 1.484, 20.752], [0.44, 6.974, 24.405], [2.189, 9.559, 23.308], [3.941, 5.714, 22.825], [3.838, 7.768, 20.644], [5.758, 4.085, 21.273], [9.268, 9.179, 21.342], [7.433, 1.724, 24.405], [9.192, 8.121, 24.837], [5.312, 5.851, 14.914], [8.758, 1.521, 20.19], [1.006, 6.461, 16.041], [9.273, 8.486, 17.33], [4.968, 8.072, 16.066], [0.692, 3.774, 18.023], [6.638, 5.889, 12.618], [9.042, 2.704, 14.947], [7.536, 8.965, 19.699], [2.052, 3.326, 17.464], [7.398, 1.849, 17.48], [6.89, 3.266, 17.583], [0.51, 10.476, 19.619], [3.961, 4.315, 20.661], [2.285, 8.806, 16.923], [4.888, 6.541, 16.246], [10.356, 6.838, 14.852], [10.488, 1.937, 14.779], [0.634, 1.479, 15.987], [0.893, 5.269, 18.509], [7.219, 3.89, 18.934], [10.068, 0.79, 13.833], [3.956, 5.79, 19.816], [0.008, 8.091, 18.219], [8.919, 9.945, 17.589], [8.339, 4.06, 15.161], [5.882, 6.182, 17.342], [0.784, 2.972, 13.909], [4.011, 2.858, 19.586]]}, "structure_after_r2SCAN": {"cell_angstrom": [10.5, 10.5, 30.0], "elements": "Si Si O O O Si O Si Si O O Si O O Si O O O O O O Si O O Si Si Si Si O O O Si O O O O Si O Si O O O O O Si O O O Si O O Si O Si O O Si O O O Si O Si O O O O O Si O Si O O O O Hf O Hf O Hf O O Hf O Hf Hf O O Hf O O O Hf O Hf O Hf O O O Hf O Hf O Hf Hf O Hf O O O O O O O O O O O O Hf O O O O Hf Hf O O Hf O O O Hf Hf Hf O Hf O O Hf O O O O P O P O O O O O P O Ti O P Ti P O O O O O O O P O O O", "tags": "011011000100011110110110101111011001110111111100100100111010000011000100212111112222122221121212211111221112212111212121221212121222212221112211111111111111111111111111111", "positions_angstrom": [[5.265, 9.789, 6.219], [7.552, 5.754, 9.243], [1.114, 5.43, 13.257], [4.364, 3.748, 6.624], [0.498, 6.25, 10.812], [1.191, 3.923, 12.615], [2.082, 4.79, 7.275], [4.171, 7.804, 8.233], [0.012, 1.104, 6.946], [3.311, 9.644, 11.949], [4.382, 6.175, 7.952], [0.307, 8.926, 5.954], [2.952, 1.602, 7.429], [9.239, 1.654, 11.712], [8.677, 9.187, 10.945], [6.926, 2.471, 10.712], [4.969, 3.887, 13.244], [5.263, 8.869, 7.597], [8.598, 5.266, 10.399], [7.832, 10.457, 10.451], [6.665, 4.502, 8.745], [3.782, 8.21, 11.376], [1.81, 2.936, 9.173], [0.81, 10.486, 6.058], [10.356, 0.646, 12.215], [8.231, 9.89, 6.191], [1.192, 6.723, 12.189], [6.594, 7.196, 11.646], [2.663, 3.858, 12.037], [1.409, 1.029, 11.918], [0.596, 0.721, 8.444], [6.129, 4.88, 13.688], [3.844, 6.003, 16.714], [3.448, 6.298, 5.583], [4.139, 8.991, 5.293], [7.805, 8.217, 11.933], [2.915, 0.618, 11.457], [8.904, 2.116, 9.04], [2.056, 1.378, 8.762], [2.708, 7.124, 11.9], [9.26, 8.258, 9.77], [0.494, 7.713, 13.278], [6.57, 6.767, 10.088], [5.754, 3.238, 17.216], [10.161, 4.906, 10.291], [4.004, 1.691, 12.01], [1.498, 8.148, 5.164], [10.365, 4.466, 8.751], [8.276, 1.575, 10.332], [6.758, 9.815, 5.533], [2.825, 8.132, 7.374], [6.03, 3.3, 9.652], [8.307, 6.558, 8.044], [2.994, 7.885, 5.766], [3.922, 8.129, 9.784], [2.912, 0.576, 9.852], [4.166, 3.304, 11.939], [8.932, 0.849, 6.583], [10.007, 9.656, 11.761], [9.318, 9.075, 5.265], [3.603, 5.219, 6.844], [0.397, 2.699, 6.836], [4.455, 2.186, 7.231], [5.073, 0.924, 6.394], [4.855, 3.919, 10.63], [0.094, 3.838, 11.455], [5.297, 2.321, 8.63], [10.45, 8.149, 7.373], [1.056, 3.74, 7.944], [5.196, 7.874, 12.06], [9.045, 8.014, 8.202], [8.076, 9.159, 7.624], [2.581, 5.656, 24.776], [9.924, 8.181, 15.817], [9.576, 5.656, 24.773], [0.841, 8.598, 20.314], [8.474, 7.475, 17.642], [4.035, 2.216, 17.594], [9.373, 5.238, 14.842], [7.949, 0.278, 18.893], [9.57, 2.846, 24.832], [2.575, 0.405, 24.782], [0.828, 1.697, 24.41], [0.832, 0.444, 22.827], [7.827, 2.939, 20.718], [9.583, 9.535, 23.313], [9.581, 0.407, 24.784], [0.827, 3.17, 23.024], [4.329, 6.945, 24.409], [7.38, 3.9, 14.141], [6.384, 9.813, 17.897], [6.078, 8.095, 24.836], [8.257, 7.575, 21.084], [6.074, 0.405, 24.769], [2.319, 7.008, 17.652], [7.836, 0.438, 22.826], [2.579, 4.283, 23.305], [6.551, 1.381, 20.189], [9.989, 6.769, 20.521], [4.296, 0.901, 16.184], [6.596, 7.85, 18.437], [2.507, 4.418, 21.251], [9.574, 4.281, 23.307], [7.814, 5.692, 22.827], [0.788, 5.189, 20.515], [4.53, 0.767, 20.588], [10.312, 3.593, 17.191], [6.072, 4.285, 23.309], [2.581, 2.848, 24.833], [2.129, 7.022, 19.91], [2.579, 8.098, 24.835], [0.873, 3.136, 19.481], [2.713, 1.512, 21.079], [7.928, 4.135, 16.507], [7.833, 8.416, 23.024], [2.679, 9.093, 21.209], [6.074, 5.653, 24.787], [6.443, 7.068, 20.383], [4.316, 0.436, 22.821], [3.969, 0.446, 18.683], [6.079, 9.527, 23.306], [6.071, 2.846, 24.833], [4.47, 8.161, 18.768], [4.33, 8.412, 23.016], [5.439, 9.467, 21.089], [4.324, 1.696, 24.403], [4.405, 9.672, 17.083], [4.326, 3.16, 23.008], [9.582, 4.118, 21.207], [7.828, 6.945, 24.411], [0.832, 8.416, 23.014], [0.833, 5.693, 22.822], [7.821, 3.166, 23.014], [0.817, 1.456, 20.749], [0.831, 6.949, 24.405], [2.58, 9.534, 23.307], [4.333, 5.689, 22.825], [4.241, 7.714, 20.642], [6.134, 4.035, 21.278], [9.647, 9.15, 21.34], [7.824, 1.699, 24.405], [9.584, 8.095, 24.836], [5.659, 5.709, 15.026], [9.139, 1.482, 20.197], [1.347, 6.415, 15.979], [9.633, 8.424, 17.307], [5.432, 7.939, 16.227], [1.01, 3.719, 18.004], [6.726, 5.898, 12.631], [9.267, 2.639, 14.963], [7.919, 8.914, 19.678], [2.362, 3.266, 17.434], [7.776, 1.793, 17.471], [7.234, 3.198, 17.571], [0.894, 10.436, 19.638], [4.344, 4.259, 20.645], [2.701, 8.737, 16.906], [5.267, 6.4, 16.354], [10.632, 6.748, 14.801], [10.715, 1.878, 14.774], [0.897, 1.461, 15.979], [1.232, 5.218, 18.475], [7.583, 3.826, 18.917], [10.285, 0.712, 13.872], [4.333, 5.746, 19.82], [0.372, 8.045, 18.203], [9.286, 9.882, 17.582], [8.574, 4.0, 15.101], [6.219, 6.028, 17.478], [0.96, 2.939, 13.897], [4.385, 2.816, 19.562]]}, "notes_on_the_results": {"note": "This is one small cell. Its step scatters from cell to cell by 0.6 to 1.2 V, depending on the layer, so only the mean of many is a prediction. A state's shares are as the DFT code divides it among the atoms, and another division would give other shares. In 32 of the 112 cells in the mean, cutting 3 bonds or fewer would part the two films. The other 80 have a mean shift of −0.44 ± 0.11 V."}, "run_times": ["melt and quench of 2 cells with the learned potential PET-MAD, 64 runs (171 atoms): 2,286 to 6,537 s each on 4 vCPUs (AMD EPYC, Intel Xeon).", "r²SCAN relaxation, 127 runs (171 atoms): 95 to 1,172 s each on 16 vCPUs (AMD EPYC, Intel Xeon).", "HSE06 single point, 3 runs (171 atoms): 509 to 821 s each on 16 vCPUs (AMD EPYC, Intel Xeon)."]}